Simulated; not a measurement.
{"kind": "a ferroelectric domain wall in a random alloy", "material": "PbTi₀.₆₆₇Zr₀.₃₃₃O₃", "phase": "the tetragonal perovskite (P4mm), whose non-polar parent is cubic", "condition": "on its own relaxed lattice", "wall": "180° wall on (100)", "method": "Plane-wave PAW DFT at 0 K, with no applied field and no zero-point energy, in the DFT code, whose builds are named with the runs below. The main method is r²SCAN+rVV10, on whose forces the structures were relaxed. The periodic cell has 180 sites and two walls, and is 36 Å long. It holds one random arrangement (number 3), with the guests spread evenly over the planes, and its lattice is the single domain's, relaxed in the host's shape. The wall's energy is the mean of four walls, from two cells in which the domains have changed places, so that the alloy's local preference for either domain cancels. One wall was then put at four places, 4.0 Å apart, which climbing elastic bands join, with the wall held flat, so that all the rows of atoms in one plane reverse together. A wall that moves row by row meets lower barriers. The learned potential PET-MAD proposed starts and steps. It relaxed 6 shaken copies of each single domain, 11 of each place of the wall and several starting paths for each band, and DFT tried the lowest. A copy of a single domain in which a row had reversed wasn't counted, though in a rich alloy one can be lower. The values in r²SCAN, PBEsol, LDA and HSE06 are single points on the main method's structures, which tend to agree better than separate relaxations would. In one test such points' barriers in the LDA and HSE06 changed by 15 mJ/m² with the cell's length, or about a fifth of a typical 180° wall's. The DFT code's energies are on a shifted 3×3×1 k-mesh, where the relaxations and the images of the bands had 2×2×1, at a cutoff of 540 eV (510 in HSE06). Its search for lower electronic states was on for each of those points, which were closed shells, without spin.", "numerical_checks": "One arrangement in a small cell is only a sample. Along one series of AlScN the wall's energy strayed from a smooth trend by up to about 20%. Barriers hold only for the cell that is named, since in AlN eight lone defects' effects on one changed by 100% of their mean size, on average, in a cell of twice the area.", "series": ["The 180° wall on (100), in PbTiO₃ alloyed with Zr, in arrangement 3, changing the share of its Ti that is replaced", "The 180° wall on (100), in PbTiO₃ with about 33% of its Ti replaced, in arrangement 3, changing the guests"], "lab_check": "No measured barrier or binding energy was found, nor any directly measured wall energy, so those are unchecked. The check on walls' widths was missed. In the main method PbTiO₃'s 90° wall has a width 2ξ of 3.5 Å, against 10 to 15 Å imaged at room temperature (65 to 77% less), and its energy of 70 mJ/m² is 40% above an estimate from those images (both as quoted in arXiv:cond-mat/0109257). Its 180° wall on SrTiO₃'s lattice goes from −90% to +90% in 1.4 cells, against 2 to 3 (arXiv:2209.01912). BaTiO₃'s 90° wall couldn't be compared, since its unstrained tetragonal phase is unstable at 0 K. PbTiO₃'s c/a is 1.086 in the main method and 1.167 in plain r²SCAN, against 1.064 at room temperature (2 and 10% more; doi:10.1107/S2052520616005114). Fe paired with an oxygen vacancy pins walls more than Nb does, as the hardening of PZT suggests (PMC5458888).", "wall_energy_mJ_per_m2": {"r²SCAN+rVV10": 136, "r²SCAN": 137, "PBEsol": 125, "LDA": 131, "HSE06": 146}, "mean_barrier_of_the_three_steps_in_both_directions_mJ_per_m2": {"r²SCAN+rVV10": 48, "r²SCAN": 50, "PBEsol": 49, "LDA": 54, "HSE06": 61}, "agreement": "The methods agree on the sign of the wall's energy, and span 14% of the largest value. The methods agree on the sign of the mean barrier to one step of the wall, and span 21% of the largest value.", "frame": "The wall lies in the xy plane, with the domain A above it and B below, and a step moves it upwards, so that B grows. From the non-polar parent, A's cations are shifted against its anions towards +x, and B's towards −x, and at a 90° wall both towards +z as well. A row is a line of atoms along x.", "steps": [{"band": 1, "cations_in_the_rows_that_reverse": {"Pb": 8, "Ti": 3, "Zr": 1}, "barrier_upwards_and_downwards_eV": {"r²SCAN+rVV10": [0.271, 0.251], "r²SCAN": [0.28, 0.258], "PBEsol": [0.273, 0.254], "LDA": [0.295, 0.263], "HSE06": [0.325, 0.286]}}, {"band": 2, "cations_in_the_rows_that_reverse": {"Pb": 8, "Ti": 3, "Zr": 1}, "barrier_upwards_and_downwards_eV": {"r²SCAN+rVV10": [0.247, 0.281], "r²SCAN": [0.256, 0.291], "PBEsol": [0.25, 0.279], "LDA": [0.268, 0.305], "HSE06": [0.307, 0.351]}}, {"band": 3, "cations_in_the_rows_that_reverse": {"Pb": 6, "Zr": 2, "Ti": 2}, "barrier_upwards_and_downwards_eV": {"r²SCAN+rVV10": [0.025, 0.125], "r²SCAN": [0.03, 0.134], "PBEsol": [0.029, 0.123], "LDA": [0.042, 0.161], "HSE06": [0.059, 0.177]}}], "in_r²SCAN+rVV10": {"lattice_Å": {"a": 3.965, "c": 4.188}, "shift_between_the_domains_as_a_share_of_the_pure_host's": 0.938, "wall's_area_in_the_cell_Å2": 66.4, "pure_host's_wall_energy_mJ_per_m2": 222, "bonds_and_charges": {"about": "An ion's neighbours are the counter-ions within 1.27 times the mean of its three shortest bonds.", "in_a_single_domain": {"Pb": {"ions_by_number_of_neighbours": {"8": 22, "9": 4, "11": 4, "12": 6}, "shortest_mean_longest_bond_Å": [2.454, 2.74, 3.205], "least_and_most_Bader_charge": [1.38, 1.44]}, "O": {"least_and_most_Bader_charge": [-1.34, -1.17]}, "Ti": {"ions_by_number_of_neighbours": {"5": 9, "6": 15}, "shortest_mean_longest_bond_Å": [1.75, 1.979, 2.385], "least_and_most_Bader_charge": [2.29, 2.32]}, "Zr": {"ions_by_number_of_neighbours": {"6": 12}, "shortest_mean_longest_bond_Å": [1.954, 2.104, 2.423], "least_and_most_Bader_charge": [2.63, 2.64]}}, "within_2.9_Å_of_the_walls": {"Pb": {"ions_by_number_of_neighbours": {"10": 4, "11": 2, "12": 2}, "shortest_mean_longest_bond_Å": [2.434, 2.827, 3.237], "least_and_most_Bader_charge": [1.4, 1.43]}, "O": {"least_and_most_Bader_charge": [-1.33, -1.21]}, "Ti": {"ions_by_number_of_neighbours": {"5": 4, "6": 7}, "shortest_mean_longest_bond_Å": [1.799, 1.981, 2.361], "least_and_most_Bader_charge": [2.29, 2.33]}, "Zr": {"ions_by_number_of_neighbours": {"6": 5}, "shortest_mean_longest_bond_Å": [2.001, 2.101, 2.339], "least_and_most_Bader_charge": [2.64, 2.65]}}}}, "gap_on_the_k-mesh,_which_misses_Γ,_in_a_single_domain_and_with_the_walls_eV": {"r²SCAN+rVV10": [2.55, 2.69], "HSE06": [3.47, 3.61]}, "structure_in_r²SCAN+rVV10": {"about": "The atoms within 2.9 Å of the plane where the domains were joined, in Å.", "cell": [[8.375, 0.0, 0.0], [0.0, 7.93, 0.0], [-0.008, -0.018, 35.727]], "atoms": ["Ti 1.902 6.021 -1.978", "O 0.096 5.926 -1.976", "O 2.230 -0.056 -1.985", "Zr 1.953 2.039 -1.999", "O -0.059 1.902 -1.911", "O 2.246 4.046 -1.943", "Ti 6.102 6.046 -1.984", "O 4.301 5.924 -1.913", "O 6.331 -0.037 -2.022", "Ti 6.157 2.100 -1.953", "O 4.285 1.944 -1.929", "O 6.330 3.923 -2.058", "Pb -0.040 0.302 0.005", "O 2.068 5.866 -0.010", "Pb 0.065 4.299 0.026", "O 2.077 1.837 0.071", "Pb 4.155 0.293 -0.033", "O 6.326 5.823 -0.095", "Pb 4.044 4.265 -0.082", "O 6.227 1.893 0.002", "Ti 2.199 6.078 1.945", "O -0.028 5.865 1.899", "O 1.956 -0.025 2.002", "Ti 2.270 2.086 1.980", "O -0.170 1.954 1.917", "O 1.989 3.923 1.933", "Zr 6.306 5.992 1.957", "O 4.059 5.946 1.881", "O 6.130 0.085 2.043", "Ti 6.392 2.040 1.928", "O 4.068 1.944 1.994", "O 6.120 3.892 2.067"]}, "run_times": ["r²SCAN+rVV10 relaxation of the unit cell, with starts or steps proposed by the learned potential PET-MAD, and its Berry phases (5 atoms): 31 s on 8 vCPUs (AMD EPYC).", "r²SCAN+rVV10 relaxations and elastic bands of a clean wall in the DFT code, with starts or steps proposed by the learned potential PET-MAD (45 atoms): 1,004 s on 8 vCPUs (AMD EPYC).", "r²SCAN+rVV10 single points, with a search for lower electronic states (45 atoms): 272 s on 8 vCPUs (AMD EPYC).", "r²SCAN+rVV10 relaxations of the alloy's two single domains, in the DFT code, with starts or steps proposed by the learned potential PET-MAD (180 atoms): 709 s on 16 vCPUs (Intel Xeon).", "r²SCAN+rVV10 relaxations of the alloy with the wall at one place, in the DFT code, with starts or steps proposed by the learned potential PET-MAD, 5 runs (180 atoms): 381 to 731 s each on 16 vCPUs (AMD EPYC, Intel Xeon).", "r²SCAN+rVV10 elastic bands of one step of the wall, in the DFT code, with starts or steps proposed by the learned potential PET-MAD, 3 runs (180 atoms): 1,430 to 3,084 s each on 16 vCPUs (Intel Xeon).", "r²SCAN+rVV10 elastic band in the DFT code, repeated with more images, with starts or steps proposed by the learned potential PET-MAD (180 atoms): 2,325 s on 16 vCPUs (Intel Xeon).", "r²SCAN+rVV10 single points, with a search for lower electronic states (180 atoms): 4,024 s on 16 vCPUs (AMD EPYC 9755).", "r²SCAN single points, with a search for lower electronic states (180 atoms): 4,166 s on 16 vCPUs (AMD EPYC 9755).", "PBEsol single points, with a search for lower electronic states (180 atoms): 1,456 s on 16 vCPUs (AMD EPYC 9755).", "LDA single points, with a search for lower electronic states (180 atoms): 1,124 s on 16 vCPUs (Intel Xeon 6975P-C).", "HSE06 single points, with a search for lower electronic states (180 atoms): 290 s on one H100."]}